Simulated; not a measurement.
{"formula": "Li2NiAlO4", "space_group": "P2/m", "property": "a calculation that gave no result", "of": {"calculation": "magnetocrystalline anisotropy", "settings": {"functional": "r2SCAN", "self-consistent": false}}, "method": {"name": "magnetocrystalline anisotropy, for the crystal as relaxed in r²SCAN+U (U = 2.4 eV on Ni)", "program": "dft"}, "notes": ["The remaining notes are on the crystal's structure and ground state.", "In our tests on oxides, the gap in r²SCAN with a U missed measured ones by 0.5 eV on average, and was about as often too wide as too narrow.", "r²SCAN+U can choose the wrong magnetic order, or give one to a crystal that really has none."], "structure": {"cell": {"a": 4.994, "b": 2.778, "c": 5.07, "beta": 111.2}, "sites": [["Li", "1a", 0, 0, 0], ["Li", "1e", 0.5, 0.5, 0], ["Ni", "1f", 0, 0.5, 0.5], ["Al", "1g", 0.5, 0, 0.5], ["O", "2m", 0.2426, 0, 0.7103], ["O", "2n", 0.2767, 0.5, 0.2712]], "relaxed_in": "r²SCAN+U (U = 2.4 eV on Ni)", "starting_structure": "a calculated one from the Alexandria database"}, "ground_state": {"method": "r²SCAN+U", "program": "dft", "energy_above_hull_meV_per_atom": 13, "magnetic_order": "ferromagnetic"}, "notes_on_the_results": {"notes": ["The anisotropy is not settled, since second variation couldn't be solved, and self-consistent runs alone aren't made for an order of so low a symmetry. The finest k-mesh has 250 points, with a smearing of 0.05 eV."]}, "run_times": {"this_calculation": ["r²SCAN single point with force-theorem magnetic anisotropy, stopped by an error (8 atoms, 250 k-points, spin-polarised): 23 s on 16 vCPUs (Intel Xeon).", "r²SCAN single point (8 atoms, 250 k-points, spin-polarised): 38 s on 4 vCPUs (Intel Xeon).", "pymatgen, Ewald sums of magnetic dipoles: 1 s on 4 vCPUs (AMD EPYC).", "Together these used 8.7 vCPU-minutes."]}}